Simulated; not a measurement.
{"formula": "NbVO5", "space_group": "Pnma", "property": "point defect", "of": {"defect": "O vacancy", "site": ["O", "4a", 0, 0, 0]}, "method": {"name": "DD-RSH-CAM supercell at one k-point, with the atoms held where r²SCAN left them after a search in PBEsol, and corrected for its size", "program": "Our DFT code for the hybrid's energies, with VASP 6.6.1 for the search and the defect's orbitals, our DFT code for the band gap and the permittivities, and pydefect 0.10.1 for the correction", "known_error": "Seven anion vacancies' levels were 0.2 eV from measured ones on average. Those checks against measurement, and any on this hybrid's levels in the notes, took its energies from VASP, and weren't repeated with our DFT code's, which are used here."}, "notes": ["The remaining notes are on the crystal's structure and ground state.", "In our tests on thirteen oxides of pentavalent V, the gap in r²SCAN was from 13% narrower than the measured one to 30% wider, and more often wider."], "caution": "Some of these results are doubtful; see the notes after them.", "values": {"host_band_gap_eV": 4.59, "stable_charges": [2, 1, 0], "further_charges_may_be_stable": true, "transition_levels": [{"charges": "+2/+1", "above_valence_band_eV": 3.34, "below_conduction_band_eV": 1.25}, {"charges": "+1/0", "above_valence_band_eV": null, "below_conduction_band_eV": null}]}, "structure": {"cell": {"a": 11.901, "b": 5.557, "c": 6.983}, "sites": [["Nb", "4c", 0.0588, 0.25, 0.1564], ["V", "4c", 0.346, 0.25, 0.9704], ["O", "4a", 0, 0, 0], ["O", "4c", 0.2045, 0.25, 0.0285], ["O", "4c", 0.4235, 0.25, 0.1773], ["O", "8d", 0.1237, 0.5012, 0.3425]], "relaxed_in": "r²SCAN", "starting_structure": "a calculated one from the Materials Cloud three-dimensional crystals database, as copied in the data set Massive Atomic Diversity"}, "ground_state": {"method": "r²SCAN", "program": "our DFT code", "energy_above_hull_meV_per_atom": 0, "magnetic_order": "none"}, "notes_on_the_results": {"notes": ["The perfect crystal gains by a distortion that a defect or a carrier set off in another calculation, so it is probably unstable at 0 K, and these numbers are for the undistorted form.", "Charges from +2 to 0 were calculated, in a supercell of 112 atoms whose images lie 13.1 Å apart. There, at one mean-value k-point, away from Γ, VASP relaxed eight defect structures with PBEsol, and then, with r²SCAN, the best at each charge that the defect held. A relaxation stops, often at its first step in the second functional, once it is predicted to gain under 4 meV more in the first or 8 meV in the second, and that gain is counted. One that runs out of steps may have up to 50 meV left. The size correction (after Kumagai and Oba) uses a static permittivity taken as 38 to over 200 by axis. In our DFT code's perturbation theory with r²SCAN a polar vibration is imaginary, at 27i cm⁻¹, so the crystal has no static permittivity of its own, and that vibration is taken as real and very soft. Of three sites it is on the one that is lowest at a charge of +2, by 1.07 and 1.81 eV in PBEsol. Its other charges were started only there, and on another site its levels may differ. Of the four sites that O has, only three were calculated.", "VASP then ran DD-RSH-CAM on two of the defect's structures and on the perfect cell, with the atoms held. Those are the states that were stable in r²SCAN or might become so, and the hybrid hasn't tested any other charge. The valence-band top is the perfect cell's highest level, moved by r²SCAN's step from its k-point to the true top, and the gap of 4.6 eV is DD-RSH-CAM's by our DFT code. DD-RSH-CAM's share of exact exchange falls from 100% at short range to 21% at long range, which is the inverse of the crystal's electronic permittivity, and is half way between at 0.4 Å. Where a band edge is made of d levels whose shell isn't full, DD-RSH-CAM's gap can be far too wide: by 1 to 3 eV in the monoxides from MnO to NiO (Liu et al., 2020, J. Phys.: Condens. Matter 32, 015502). In our tests it is 0.7 eV too wide in TiO₂, whose shell is empty, and in LiCoO₂, whose cobalt has no moment, it is 6.5 eV where HSE06 gives 4.2. Our DFT code then ran each of VASP's DD-RSH-CAM supercells again, with its own PAW files, starting from VASP's spins, and sought no other spin. The hybrid's energies and forces, the potentials for its size corrections and the perfect cell's levels are all our DFT code's. VASP's runs give only the shapes and heights of the defect's orbitals, which decide whether a state counts, and the atoms' shares of the spin.", "As the Fermi level rises through the gap, the defect's charge goes from +2 to +1, then 0. (+2/+1) lies 3.34 eV above the valence-band top and 1.25 eV below the conduction-band bottom. (+1/0) isn't settled: at a charge of 0, a further electron may well be held like the one before it, but this method can't show by how much. It isn't known whether the defect can turn negative.", "Counting from the valence-band top, the study from r²SCAN's energies, in HSE06's gap of 3.3 eV, has (+2/+1) at 3.07 eV; (+1/0) not settled. That puts (+2/+1) 0.20 eV below HSE06's conduction-band bottom. That study's energy at a charge of +1 isn't plain r²SCAN's, whose self-interaction tends to spread a carrier. The trapped electron's energy is taken from its orbital, as calculated in the same structure without that carrier. That study's figures are by VASP.", "At a charge of +2, its 2 nearest Nb (at first 1.90 Å away) move about 0.35 Å outwards. At a charge of +1, with one unpaired electron and 91% of the atoms' spin on one V, its 2 nearest Nb (at first 1.90 Å away) move about 0.35 Å outwards.", "At a charge of +1, DD-RSH-CAM leaves a force of 3.6 eV/Å, net of any in the perfect cell, on an atom, so that state might gain up to some tenths of an eV by relaxing."]}, "run_times": {"this_property": ["Our DFT code, r²SCAN DFPT permittivity and Born charges with their ground state (28 atoms, 36 k-points, further k-points of its own for the field's response): 4.5 min on 4 vCPUs (AMD EPYC 7R43).", "Our DFT code, RPA@r²SCAN dielectric matrix at one q-point with its ground state (28 atoms, 2 k-points, 1,927 empty bands, 150 eV screening cutoff): 68 s on 16 vCPUs (AMD EPYC).", "Our DFT code, DD-RSH-CAM single point (28 atoms, 24 k-points): 2.5 min on 16 vCPUs (AMD EPYC).", "Our DFT code, DD-RSH-CAM's screened stand-in single point with band energies (28 atoms, 24 k-points, bands at 1 k-point): 4.0 min on 16 vCPUs (AMD EPYC).", "Our DFT code, r²SCAN single point (28 atoms, 24 k-points): 15 s on 4 vCPUs (AMD EPYC).", "Our DFT code, HSE06 single point with band energies (28 atoms, 24 k-points, bands at 1 k-point): 2.9 min on 16 vCPUs (AMD EPYC).", "Our DFT code, r²SCAN single point with band energies (28 atoms, 64 k-points, bands at 4 k-points): 10 s on 16 vCPUs (AMD EPYC).", "Our DFT code, r²SCAN DFPT Γ-point phonons, permittivity and Born charges with their ground state (28 atoms, 36 k-points, further k-points of its own for the field's response): 2.6 min on 16 vCPUs (AMD EPYC).", "Our DFT code, r²SCAN DFPT Γ-point phonons with their ground state (28 atoms, 120 k-points): 3.3 min on 16 vCPUs (AMD EPYC).", "pydefect, finite-size charge corrections, 11 runs: 2 to 5 s each on 4 vCPUs, summing to 28 s.", "pydefect, finite-size charge corrections, 2 runs: 2 to 4 s each on 16 vCPUs (AMD EPYC).", "Our DFT code, DD-RSH-CAM single point of a supercell, 2 runs (1 k-point): 7.8 min (112 atoms) and 8.4 min (111 atoms) on 4 vCPUs (Intel Xeon).", "Our DFT code, DD-RSH-CAM single point of a supercell (111 atoms, 1 k-point, spin-polarised): 30 min on 16 vCPUs (Intel Xeon).", "Its runs, timed or not, include those on the perfect crystal, and the semilocal search for the defect's structures."]}}